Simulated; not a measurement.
{"formula": "SrSiS3", "space_group": "C2/m", "property": "orbital make-up of the electronic states", "method": {"name": "r²SCAN, with Löwdin's projections of the states", "program": "our DFT code", "known_error": "In our tests on 61 crystals, our DFT code and VASP agreed within 0.05 eV on a centre and 1 point on a share nine times in ten, but another choice of orbitals often changes a share by 10 to 60% of itself, and typically moves a centre by 0.1 eV, or by 0.3 for an early metal's d and 0.7 for a metal's p."}, "notes": ["Our DFT code projects the states on free atoms' orbitals, made orthogonal by Löwdin's method, and our own script averages over energy, so counts and shares are approximate.", "A shell's centre is the mean energy of the middle 80% of its filled states, over all its element's atoms, and its marks are the means around their 10% and 90% points. Its count includes its share of the bonds, so a formally empty shell has one too.", "Energies are from the valence-band top, and states are counted down to −17 eV. A shell may have gaps between its marks, so its centre is a mean and needn't be a level. Weight in a distant band can pull a mark far out, and the centre too.", "The shares of the highest filled and the lowest empty state are means over any states that are degenerate with them. Those within 0.3 eV can differ, since a flatter band nearby can outweigh that state.", "The rest of the states lies in shells that aren't named, such as most elements' outer s, or in no orbital, as between the atoms. Most metals' empty p shells aren't projected on, so their neighbours' counts and shares take in part of that weight.", "The empty d shell of Sr is projected on for the shares, and not for the counts.", "The d shell of Sr is wide enough to take in part of the neighbours' states, so its weight in the filled states can be too high.", "The remaining notes are on the crystal's structure and ground state.", "The gap in r²SCAN is typically 20 to 30% too narrow, by our tests."], "values": {"filled_shells": {"Si 3p": {"electrons_per_atom": 2.2, "centre_eV": null, "lower_mark_eV": null, "upper_mark_eV": -2.6}, "S 3p": {"electrons_per_atom": 4.9, "centre_eV": -2.13, "lower_mark_eV": -5.2, "upper_mark_eV": -0.5}}, "shares_within_0.3_eV_of_the_valence_band_top_percent": {"S 3p": 94, "Sr 4d": 3, "Si 3p": 1, "the rest": 2}, "shares_within_0.3_eV_of_the_conduction_band_bottom_percent": {"Sr 4d": 27, "Si 3p": 23, "S 3p": 18, "the rest": 32}, "shares_of_the_highest_filled_state_percent": {"S 3p": 95, "Sr 4d": 3, "the rest": 2}, "shares_of_the_lowest_empty_state_percent": {"Sr 4d": 30, "Si 3p": 23, "S 3p": 16, "the rest": 31}}, "structure": {"cell": {"a": 11.305, "b": 8.831, "c": 4.744, "beta": 93.04}, "sites": [["Sr", "4i", 0.203, 0, 0.7487], ["Si", "4g", 0, 0.3315, 0], ["S", "4i", 0.4011, 0, 0.2268], ["S", "8j", 0.1263, 0.2081, 0.2345]], "relaxed_in": "r²SCAN", "starting_structure": "a calculated one from the Alexandria database"}, "ground_state": {"method": "r²SCAN", "program": "our DFT code", "energy_above_hull_meV_per_atom": 41, "magnetic_order": "none"}, "notes_on_the_results": {"notes": ["Part of Si 3p lies far down, among the s bands, which pull its lower mark down to −12.8 eV, and can pull its centre too, which comes out at −6.73 eV, so neither is given as a value."]}, "run_times": {"this_property": ["Our DFT code, r²SCAN single point with density of states, 2 runs (10 atoms, 96 k-points, 768-point k-mesh for the density of states): 16 s each on 16 vCPUs (AMD EPYC).", "Of these, the runs added for the analysis of the shells (methods run: r²SCAN) used 4.3 vCPU-minutes.", "Of these, the runs added for the analysis of the band edges (methods run: r²SCAN) used 4.3 vCPU-minutes.", "A calculation may also rest on runs that weren't added for it."]}}